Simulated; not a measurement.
{"formula": "Rb3ScCr2S6", "space_group": "C2/m", "property": "Bader charges", "method": {"name": "r²SCAN, with Bader's analysis of the density", "program": "our DFT code", "known_error": "In our tests on over 100 crystals, our DFT code's and VASP's mean charges of an element differed by 0.01 e in the median, and by about 0.3 e at most, in perchlorates, where our DFT code's match a calculation with all the electrons."}, "notes": ["A Bader charge is not an oxidation state: in a salt it's usually smaller, and in an alloy it also counts how the atoms share the space.", "Our own script averages the atoms' charges, and gives any maximum of the density on a bond between two like atoms of a non-metal or metalloid to those atoms.", "The remaining notes are on the crystal's structure and ground state.", "r²SCAN can choose the wrong magnetic order, or give one to a crystal that really has none."], "caution": "The crystal's structure or ground state is in some doubt; see the notes after the results.", "structure": {"cell": {"a": 6.452, "b": 11.174, "c": 7.798, "beta": 106.04}, "sites": [["Rb", "2a", 0, 0, 0], ["Rb", "4g", 0, 0.3369, 0], ["Sc", "2d", 0, 0.5, 0.5], ["Cr", "4h", 0, 0.1668, 0.5], ["S", "4i", 0.2105, 0, 0.6739], ["S", "8j", 0.2323, 0.3262, 0.6753]], "relaxed_in": "r²SCAN", "starting_structure": "a calculated one from the Alexandria database"}, "values": {"mean_charges_e": {"Rb": 0.79, "Sc": 1.89, "Cr": 1.44, "S": -1.19}, "mean_basin_volumes_Å3": {"Rb": 25.2, "Sc": 10.2, "Cr": 10.3, "S": 27.3}}, "ground_state": {"method": "r²SCAN", "program": "our DFT code", "energy_above_hull_meV_per_atom": 20, "magnetic_order": "ferromagnetic", "kind_of_order_is_decided_in_this_method": false}, "notes_on_the_results": {"notes": ["The remaining notes are on the crystal's structure and ground state.", "The magnetic order is undecided, since the lowest states are too close to rank with confidence.", "The gap depends on the order: in r²SCAN and on the same k-points, another state, with opposed spins and no net moment, has a gap that is 0.11 eV wider.", "Without a U, the gap in r²SCAN of a compound with moments on an open d shell can be several times too narrow."]}, "run_times": {"this_property": ["Our DFT code, r²SCAN single point with Bader charges (12 atoms, 192 k-points, spin-polarised): 37 s on 16 vCPUs (Intel Xeon)."]}}